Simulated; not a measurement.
{"material": "amorphous SiO₂/largely crystalline HfO₂ with an oxide layer of 75% Lu and 25% V", "family": "dipole layers between amorphous silica and largely crystalline hafnia", "design": {"dopant": "Lu", "codopant": "V", "share": 25}, "added_cations_1e14_per_cm2": {"Lu": 5.44, "V": 1.81}, "method": "Learned potentials made this structure. NEP89 quenched the two films, and PET-MAD relaxed them, and then, with every mass set to 25 u, melted the middle of the stack at 5000 K, held it at 3200 K for 4.5 ps, cooled it to 1400 K in 9 ps and then to 100 K, and relaxed it. r²SCAN at 500 eV (PAW, Γ point, dipole correction) then relaxed it for up to 12 steps, towards 0.12 eV/Å. Atoms tagged 0 stayed where the potentials put them, and those tagged 2 moved as one body. The undoped stacks' and crystalline oxides' values were calculated beforehand in the DFT code, with the same PAW files. A threshold shift is the vacuum step of a blank, which is the same stack with a layer of HfO₂, less this stack's.", "check_against_measurements": "This method missed its check: for six elements, differences between mean shifts were 0.32 V off, where 0.25 was allowed and predicting no change gives 0.44. That supports a large change's direction, and not its size. The other quantities are unchecked. No measured shift was compared for Lu. No measured shift was compared for V.", "limits": "There is no silicon channel, gate metal or fixed charge, and the layer was put at the interface by hand. The potentials have no explicit long-range electrostatics. PET-MAD's energies favour large dipoles more than r²SCAN's do, so it probably exaggerates differences between layers. The slab's free faces can set its gap. The melt's height is fixed by an assumed volume for each oxide, which the added thickness mostly repeats.", "note": "This is one small glass. Its step scatters from glass to glass by 0.6 to 1.2 V, depending on the layer, so only the mean of many is a prediction. A state's shares are as the DFT code divides it among the atoms, and another division would give other shares.", "zero_of_the_shifts": "The blank only adds HfO₂ to HfO₂, which should shift nothing, yet its vacuum step lies 0.26 ± 0.05 V from that of the stack with no layer, for an unknown cause. So the zero of these shifts is unsure by about that much, and those from the blank were mostly more negative than the measured ones. This layer's mean shift is negative from the blank and positive from the stack with no layer, so the calculation doesn't show which way it moves a threshold.", "threshold_shift_of_all_cells_V": {"mean": -0.107, "standard_error": 0.081, "cells": 127, "mean_from_the_stack_with_no_layer": 0.166}, "r2SCAN": {"vacuum_step_hafnia_less_silica_eV": -2.239, "slab_gap_eV": 2.422, "highest_filled_state_shares": {"O": 0.92, "Si": 0.02, "Hf": 0.0, "V": 0.01, "Lu": 0.04}, "lowest_empty_state_shares": {"O": 0.28, "Si": 0.01, "Hf": 0.01, "V": 0.68, "Lu": 0.02}, "threshold_shift_V": 0.631, "largest_force_left_eV_per_angstrom": 0.083, "dopants": {"Lu": {"effective_coordination_number": 5.22, "oxygen_bond_angstrom": 2.207, "share_of_its_oxygens_on_Si": 0.38, "share_of_its_oxygens_on_Hf": 0.5}, "V": {"effective_coordination_number": 3.95, "oxygen_bond_angstrom": 1.708, "share_of_its_oxygens_on_Si": 0.25, "share_of_its_oxygens_on_Hf": 0.38}}, "Si_O_Si_bridges": 43, "oxygens_on_one_Si": 10, "O_O_bonds": 0}, "structure_from_the_learned_potentials": {"cell_angstrom": [10.5, 10.5, 29.0], "elements": "O O O Si O Si O Si O O O Si Si O Si O Si O O Si O O O Si Si O O O Si Si O Si O Si O Si O Si O Si O O Si O Si O O O O Si O O O O O O O O O O Si O Si O Si O O O O O Si O Hf Hf O Hf O O O O O O Hf O Hf Hf O Hf O Hf O O O O O Hf Hf Hf O O Hf O Hf O O O O Hf Hf O O O Hf O O O Hf O O Hf O O O Hf O O O O O O Hf O Hf O O O Hf O O Hf O O Hf O O O O O O V Lu O O O O V O Lu O Lu Lu O Lu Lu O O", "tags": "1110100110100011111010010000001110010101011001001011010100111100100011102221121221221211112211121112121211212121221211222122212121112122121212211111111111111111111111", "positions_angstrom": [[2.865, 5.764, 10.076], [10.329, 2.114, 11.185], [4.419, 0.174, 9.82], [3.048, 6.274, 8.539], [6.127, 6.308, 10.054], [3.704, 4.766, 6.073], [3.866, 1.414, 7.584], [5.607, 10.199, 10.832], [1.671, 9.335, 10.244], [5.513, 8.206, 5.459], [5.917, 3.913, 11.102], [8.765, 9.824, 6.392], [5.03, 0.634, 8.401], [2.208, 0.648, 5.635], [4.181, 8.679, 12.706], [6.045, 1.216, 11.332], [5.69, 7.535, 9.09], [7.543, 5.783, 12.18], [8.28, 1.653, 9.931], [8.962, 6.721, 6.583], [6.484, 2.789, 13.349], [8.94, 5.704, 7.862], [10.147, 10.12, 5.547], [3.162, 6.396, 11.547], [7.987, 1.631, 8.378], [7.657, 6.452, 5.612], [0.04, 3.918, 9.02], [5.44, 9.821, 7.509], [5.764, 9.775, 5.902], [8.961, 4.293, 8.659], [4.316, 8.066, 14.184], [7.962, 6.476, 13.561], [1.169, 1.416, 9.072], [3.611, 1.467, 5.984], [2.461, 5.691, 5.47], [6.915, 5.155, 10.832], [8.666, 0.412, 7.581], [9.277, 0.888, 10.945], [1.766, 6.825, 7.717], [0.859, 10.306, 9.206], [6.324, 6.992, 7.656], [8.142, 4.543, 10.0], [2.372, 2.943, 12.388], [6.371, 1.542, 8.451], [6.106, 6.777, 6.051], [0.256, 9.135, 12.711], [8.414, 3.063, 7.729], [5.112, 5.533, 5.648], [5.494, 9.625, 12.387], [1.471, 6.856, 6.108], [6.218, 8.926, 9.93], [9.907, 10.233, 9.962], [4.819, 0.511, 5.307], [1.644, 4.1, 13.202], [8.879, 8.308, 6.988], [1.805, 1.558, 13.125], [3.632, 4.993, 7.694], [3.628, 3.132, 5.661], [4.25, 7.643, 11.463], [8.513, 0.377, 12.232], [1.527, 8.835, 11.817], [7.944, 8.094, 13.552], [1.202, 9.896, 6.054], [1.726, 8.403, 5.574], [5.551, 2.628, 11.994], [1.096, 9.805, 7.658], [4.09, 7.516, 8.737], [7.354, 10.024, 5.575], [4.005, 2.67, 12.423], [2.073, 3.156, 10.79], [0.75, 2.722, 9.972], [10.402, 6.494, 5.841], [4.044, 9.404, 23.259], [9.301, 9.399, 23.271], [5.191, 0.651, 23.693], [2.906, 9.389, 19.449], [9.596, 9.762, 18.32], [0.264, 2.399, 21.875], [1.533, 7.817, 20.037], [5.516, 5.903, 21.874], [5.187, 4.154, 23.688], [4.525, 7.198, 16.498], [4.04, 5.901, 23.258], [8.047, 2.4, 21.688], [5.619, 0.591, 18.364], [1.382, 0.651, 22.157], [6.893, 4.134, 20.063], [3.026, 8.511, 15.978], [9.219, 7.461, 19.57], [7.813, 5.916, 19.549], [0.267, 9.401, 21.876], [8.042, 5.903, 21.687], [1.732, 0.625, 19.918], [5.469, 3.82, 15.783], [1.68, 4.07, 20.043], [1.376, 7.65, 22.152], [3.699, 3.716, 16.863], [2.944, 2.168, 19.571], [6.716, 7.673, 20.037], [2.75, 0.656, 23.632], [8.133, 9.245, 19.566], [10.444, 7.646, 23.686], [2.651, 5.977, 19.562], [5.186, 7.652, 23.69], [3.025, 5.136, 15.654], [7.08, 0.649, 20.019], [8.005, 0.652, 23.65], [5.52, 7.734, 18.105], [4.041, 2.401, 23.261], [4.304, 9.576, 17.721], [2.79, 5.898, 21.67], [4.021, 7.584, 19.456], [1.378, 4.149, 22.154], [2.795, 9.412, 21.671], [2.056, 2.824, 17.843], [5.522, 9.404, 21.879], [8.058, 2.553, 19.46], [0.549, 1.353, 15.746], [2.747, 4.152, 23.627], [9.298, 2.397, 23.271], [0.262, 5.898, 21.871], [3.816, 5.549, 12.742], [8.001, 7.652, 23.644], [6.632, 4.152, 22.17], [10.444, 4.148, 23.689], [1.082, 5.96, 18.279], [2.794, 2.399, 21.67], [3.884, 4.923, 18.492], [2.748, 7.653, 23.622], [9.566, 7.282, 16.628], [0.143, 7.85, 18.154], [7.291, 1.772, 17.823], [9.296, 5.897, 23.27], [6.931, 6.276, 17.784], [8.001, 4.15, 23.644], [8.05, 9.409, 21.688], [0.406, 3.961, 18.143], [10.448, 0.648, 23.691], [2.741, 10.259, 15.15], [6.636, 0.652, 22.174], [6.815, 9.345, 18.043], [5.521, 2.402, 21.88], [6.631, 7.652, 22.171], [1.852, 8.877, 17.684], [8.949, 4.614, 18.532], [4.522, 2.257, 18.152], [8.143, 3.07, 15.594], [6.962, 5.911, 14.722], [0.014, 4.423, 16.269], [6.598, 2.657, 15.091], [8.51, 5.422, 16.274], [1.772, 7.189, 11.949], [1.497, 7.555, 15.174], [9.843, 2.241, 18.663], [3.084, 2.374, 15.401], [1.972, 1.266, 14.844], [4.268, 0.482, 19.88], [1.116, 5.386, 14.683], [2.85, 9.539, 12.505], [7.408, 10.152, 13.756], [4.752, 5.898, 14.612], [9.465, 6.126, 14.154], [10.019, 8.388, 14.528], [9.22, 0.928, 16.792], [6.358, 1.005, 15.343], [8.893, 10.063, 15.241]]}, "structure_after_r2SCAN": {"cell_angstrom": [10.5, 10.5, 29.0], "elements": "O O O Si O Si O Si O O O Si Si O Si O Si O O Si O O O Si Si O O O Si Si O Si O Si O Si O Si O Si O O Si O Si O O O O Si O O O O O O O O O O Si O Si O Si O O O O O Si O Hf Hf O Hf O O O O O O Hf O Hf Hf O Hf O Hf O O O O O Hf Hf Hf O O Hf O Hf O O O O Hf Hf O O O Hf O O O Hf O O Hf O O O Hf O O O O O O Hf O Hf O O O Hf O O Hf O O Hf O O O O O O V Lu O O O O V O Lu O Lu Lu O Lu Lu O O", "tags": "1110100110100011111010010000001110010101011001001011010100111100100011102221121221221211112211121112121211212121221211222122212121112122121212211111111111111111111111", "positions_angstrom": [[2.833, 5.711, 10.043], [10.355, 2.115, 11.161], [4.423, 0.153, 9.82], [3.048, 6.274, 8.539], [6.107, 6.252, 10.013], [3.704, 4.766, 6.073], [3.866, 1.414, 7.584], [5.61, 10.141, 10.808], [1.685, 9.334, 10.227], [5.513, 8.206, 5.459], [5.833, 3.811, 10.929], [8.765, 9.824, 6.392], [5.03, 0.634, 8.401], [2.208, 0.648, 5.635], [4.211, 8.549, 12.669], [6.092, 1.123, 11.349], [5.687, 7.504, 9.079], [7.39, 5.606, 12.175], [8.289, 1.645, 9.931], [8.962, 6.721, 6.583], [6.505, 2.878, 13.227], [8.94, 5.704, 7.862], [10.147, 10.12, 5.547], [3.107, 6.311, 11.52], [7.987, 1.631, 8.378], [7.657, 6.452, 5.612], [0.04, 3.918, 9.02], [5.44, 9.821, 7.509], [5.764, 9.775, 5.902], [8.961, 4.293, 8.659], [4.36, 7.922, 14.138], [7.935, 6.322, 13.492], [1.15, 1.41, 9.032], [3.611, 1.467, 5.984], [2.461, 5.691, 5.47], [6.849, 5.06, 10.761], [8.666, 0.412, 7.581], [9.304, 0.889, 10.934], [1.766, 6.825, 7.717], [0.861, 10.302, 9.194], [6.324, 6.992, 7.656], [8.137, 4.51, 9.998], [2.394, 2.782, 12.306], [6.371, 1.542, 8.451], [6.106, 6.777, 6.051], [0.292, 9.102, 12.705], [8.414, 3.063, 7.729], [5.112, 5.533, 5.648], [5.507, 9.509, 12.341], [1.471, 6.856, 6.108], [6.225, 8.886, 9.905], [9.919, 10.223, 9.96], [4.819, 0.511, 5.307], [1.596, 3.845, 13.173], [8.879, 8.308, 6.988], [1.858, 1.346, 12.977], [3.632, 4.993, 7.694], [3.628, 3.132, 5.661], [4.265, 7.491, 11.455], [8.575, 0.374, 12.238], [1.54, 8.795, 11.78], [7.982, 7.934, 13.406], [1.202, 9.896, 6.054], [1.726, 8.403, 5.574], [5.558, 2.563, 11.906], [1.096, 9.805, 7.658], [4.09, 7.516, 8.737], [7.354, 10.024, 5.575], [4.027, 2.547, 12.377], [2.122, 3.096, 10.725], [0.762, 2.717, 9.934], [10.402, 6.494, 5.841], [4.062, 9.154, 23.132], [9.319, 9.149, 23.144], [5.208, 0.401, 23.566], [2.919, 9.147, 19.334], [9.605, 9.533, 18.216], [0.282, 2.149, 21.747], [1.54, 7.58, 19.921], [5.534, 5.652, 21.747], [5.205, 3.903, 23.561], [4.503, 6.961, 16.412], [4.058, 5.65, 23.131], [8.065, 2.149, 21.561], [5.621, 0.348, 18.267], [1.4, 0.401, 22.029], [6.9, 3.89, 19.943], [3.037, 8.324, 15.882], [9.22, 7.218, 19.439], [7.818, 5.671, 19.424], [0.285, 9.15, 21.748], [8.06, 5.652, 21.56], [1.736, 0.384, 19.795], [5.49, 3.656, 15.705], [1.68, 3.824, 19.92], [1.394, 7.399, 22.025], [3.713, 3.485, 16.749], [2.94, 1.928, 19.439], [6.716, 7.424, 19.916], [2.768, 0.405, 23.504], [8.137, 9.002, 19.432], [10.462, 7.395, 23.559], [2.667, 5.728, 19.439], [5.204, 7.401, 23.562], [3.02, 4.915, 15.585], [7.093, 0.404, 19.895], [8.023, 0.401, 23.522], [5.526, 7.488, 17.992], [4.059, 2.15, 23.134], [4.315, 9.338, 17.618], [2.807, 5.647, 21.542], [4.023, 7.341, 19.34], [1.396, 3.899, 22.026], [2.813, 9.161, 21.544], [2.066, 2.6, 17.716], [5.54, 9.154, 21.752], [8.065, 2.318, 19.319], [0.546, 1.182, 15.6], [2.765, 3.902, 23.5], [9.316, 2.146, 23.143], [0.28, 5.648, 21.743], [3.665, 5.427, 12.734], [8.019, 7.401, 23.517], [6.65, 3.901, 22.043], [10.461, 3.898, 23.561], [1.102, 5.73, 18.165], [2.812, 2.148, 21.543], [3.913, 4.664, 18.412], [2.765, 7.403, 23.494], [9.601, 7.069, 16.519], [0.161, 7.622, 18.049], [7.301, 1.52, 17.69], [9.314, 5.647, 23.142], [6.942, 6.038, 17.666], [8.018, 3.9, 23.517], [8.068, 9.158, 21.561], [0.42, 3.741, 18.004], [10.466, 0.398, 23.564], [2.735, 10.079, 15.075], [6.654, 0.402, 22.046], [6.82, 9.097, 17.92], [5.539, 2.151, 21.753], [6.649, 7.402, 22.044], [1.857, 8.671, 17.586], [8.964, 4.375, 18.42], [4.526, 2.006, 18.036], [8.164, 2.933, 15.498], [6.96, 5.818, 14.701], [0.027, 4.226, 16.155], [6.628, 2.558, 14.939], [8.515, 5.215, 16.171], [1.736, 7.144, 11.877], [1.521, 7.384, 15.069], [9.851, 2.014, 18.542], [3.109, 2.165, 15.268], [1.981, 1.076, 14.703], [4.278, 0.238, 19.778], [1.134, 5.212, 14.587], [2.901, 9.424, 12.461], [7.434, 10.001, 13.644], [4.744, 5.717, 14.549], [9.445, 5.937, 14.042], [10.021, 8.195, 14.434], [9.257, 0.716, 16.681], [6.362, 0.9, 15.078], [8.87, 9.832, 15.182]]}, "run_times": ["melt and quench of 2 cells with the learned potential PET-MAD, 64 runs (166 atoms): 2,154 to 5,784 s each on 4 vCPUs (AMD EPYC, Intel Xeon).", "r²SCAN relaxation, 128 runs (166 atoms): 105 to 1,331 s each on 16 vCPUs (AMD EPYC, Intel Xeon).", "HSE06 single point, 4 runs (166 atoms): 448 to 877 s each on 16 vCPUs (AMD EPYC, Intel Xeon)."]}